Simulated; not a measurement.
{"material": "amorphous As₁₀Se₉₀", "family": "selector and phase-change alloys", "design": {"base": "Se", "second": "As", "second_percent": 10, "third": null, "third_percent": 0, "fourth": null, "fourth_percent": 0}, "nominal_atomic_percent": {"As": 10.0, "Se": 90.0}, "method": "One cell of this glass, which learned potentials quenched from the melt and DFT then relaxed. One cell's values scatter about the glass's. The melts were cooled under a load, which was chosen to bring six trial glasses near their measured densities. So fast a quench leaves more disorder than a real glass has, and the composition may really crystallise or unmix. VASP then calculated the cells in r²SCAN+rVV10 at one k-point, without spin. A cell counts as relaxed if no force is over 0.15 eV/Å. A learned potential proposes how the ions follow a strain or a field, and directions in which it slides are pinned. That can leave one cell's modulus a fifth too high. The moduli are Voigt's averages, an upper bound. Neighbours are counted within 0.4 Å of the sum of their covalent radii but not across four-membered rings, and their means are over the atoms. The mean bond length averages each kind of bond's median. The formation energy is from the elements' crystals and molecules, whose runs had their own cutoff and k-meshes, with no correction. The electrons' responses are plain r²SCAN's. The spectrum is of independent electrons on a finer mesh, with the empty bands raised by HSE06's shift. Tauc's line is fitted where α is 100,000 to 400,000 per cm. The index is at 1550 nm, from that spectrum alone. The index leaves out the defects' absorption, below the Tauc gap or under 0.25 eV in r²SCAN. A nearly gapless cell's index can be a fifth from the others'.", "check_against_measurements": {"summary": "Against measurements on chalcogenide films and glasses, this method's mean error, and its root-mean-square error in a change, were: density 3% low and 4% (32 cases, and 1 with no value); Young's modulus 14% low and 20% (32 cases); index 7% high and 11% (18 cases); dielectric constant κ 4% high and 24% (8 cases, and 2 with no value); Tauc gap 22% low and 29% (27 cases). Over amorphous materials of all sorts, they were 1% high and 2% for 50 bond lengths, and 1% high and 13% for 53 coordination numbers. Between like materials the Tauc gap did no better than predicting no change. There were too few cases to judge dielectric constant κ. No formation energy or thermal conductivity was compared.", "properties": {"density": {"bar": "met", "least_change_taken_as_resolved": "10%"}, "Young's modulus": {"bar": "missed, with an error in a change of 20%, against a bar of 13% and 44% for predicting no change", "least_change_taken_as_resolved": "22%"}, "refractive index": {"bar": "missed, with an error in a change of 11%, against a bar of 3.5% and 22% for predicting no change", "least_change_taken_as_resolved": "13%"}, "mean bond length": {"bar": "missed, with an error in a change of 2.7% among films, against a bar of 2% and 22% for predicting no change", "least_change_taken_as_resolved": "4%"}, "mean coordination number": {"bar": "missed, with an error in a change of 13% (15% among films), against a bar of 10% and 69% for predicting no change", "least_change_taken_as_resolved": "17%"}}, "failed": {"Tauc gap, between like materials": "an error in a change of 29%, against a bar of 9% and 24% for predicting no change"}}, "atoms_in_the_cell": {"As": 10, "Se": 90}, "density_g_per_cm3": 4.225, "youngs_modulus_gpa": 12.518, "mean_coordination": 2.1, "mean_bond_length_angstrom": 2.376, "formation_energy_ev_per_atom": 0.051, "static_dielectric_constant": 7.808, "refractive_index": 2.592, "tauc_gap_ev": 1.629, "bulk_modulus_gpa": 8.932, "shear_modulus_gpa": 4.942, "electronic_dielectric_constant": 6.658, "hse06_gap_between_levels_at_gamma_ev": 2.079, "failures": [], "structure_from_the_learned_potential": {"cubic_cell_side_angstrom": 14.479, "positions_angstrom": {"As": [[2.969, 9.598, 10.883], [10.37, 3.434, 3.646], [6.028, 9.304, 12.999], [14.34, 0.366, 12.498], [3.186, 4.6, 8.756], [1.758, 12.212, 5.431], [4.343, 7.252, 1.939], [4.108, 1.444, 7.835], [13.307, 5.65, 11.467], [4.172, 4.18, 0.157]], "Se": [[11.243, 6.118, 12.593], [4.893, 8.339, 8.453], [0.018, 2.127, 2.341], [1.759, 7.53, 10.564], [4.187, 12.186, 8.774], [2.213, 10.905, 8.985], [6.127, 3.592, 2.98], [12.767, 13.124, 5.524], [12.597, 10.674, 13.155], [14.258, 6.041, 7.882], [8.669, 0.457, 6.564], [0.647, 13.937, 9.297], [14.214, 1.611, 9.124], [6.821, 3.475, 10.185], [5.86, 5.834, 0.625], [11.502, 7.761, 9.011], [3.884, 12.379, 2.332], [7.42, 9.57, 0.478], [3.042, 2.394, 9.778], [3.438, 5.72, 3.537], [6.854, 1.149, 9.776], [8.835, 6.36, 1.866], [8.964, 0.655, 8.896], [12.978, 1.037, 5.682], [1.436, 4.612, 7.074], [14.364, 12.568, 3.95], [10.663, 6.867, 3.255], [5.784, 6.886, 10.107], [10.134, 12.289, 0.961], [3.03, 14.227, 5.033], [7.927, 7.777, 10.427], [5.221, 11.54, 13.572], [2.003, 1.071, 6.674], [10.035, 4.749, 11.055], [7.43, 9.961, 11.149], [5.903, 8.325, 3.461], [2.569, 9.547, 14.335], [1.044, 7.893, 0.441], [1.073, 5.737, 2.934], [8.989, 5.736, 7.116], [4.239, 7.127, 6.557], [10.895, 1.092, 3.056], [9.059, 7.903, 0.129], [10.497, 7.486, 6.87], [8.014, 2.606, 5.901], [10.529, 3.911, 7.294], [12.308, 10.072, 6.189], [11.015, 9.954, 9.564], [7.619, 0.687, 1.266], [12.557, 11.199, 8.221], [2.872, 10.835, 3.786], [0.728, 8.206, 7.685], [10.55, 0.93, 11.867], [6.178, 6.838, 5.227], [4.66, 3.698, 7.101], [12.45, 6.08, 1.958], [14.087, 7.931, 11.506], [10.859, 10.766, 2.666], [2.656, 1.259, 0.025], [6.227, 12.687, 5.0], [7.868, 10.32, 7.326], [14.01, 9.018, 1.893], [8.885, 14.419, 3.185], [4.028, 13.569, 10.676], [11.047, 1.021, 14.129], [5.437, 2.5, 13.421], [7.968, 2.93, 1.543], [14.277, 4.571, 13.383], [3.375, 5.584, 12.852], [13.604, 11.041, 0.73], [13.822, 12.981, 11.034], [12.259, 1.176, 7.88], [6.17, 11.99, 2.77], [6.076, 1.919, 4.576], [1.551, 10.657, 12.503], [13.098, 14.301, 14.463], [1.823, 13.821, 13.424], [14.479, 9.151, 5.68], [5.696, 10.808, 6.214], [11.817, 3.786, 1.744], [9.089, 10.126, 3.995], [0.52, 3.737, 3.983], [11.943, 4.081, 5.439], [11.451, 2.877, 10.869], [1.737, 4.07, 12.156], [7.316, 3.569, 12.483], [5.94, 13.102, 11.958], [2.069, 0.923, 2.257], [9.324, 11.468, 6.02], [10.221, 10.994, 13.525]]}}, "structure_relaxed_by_dft": {"cubic_cell_side_angstrom": 14.562, "positions_angstrom": {"As": [[2.983, 9.502, 10.825], [10.585, 3.516, 3.712], [6.128, 9.288, 13.06], [0.306, 0.543, 12.712], [3.261, 4.652, 8.773], [1.612, 12.27, 5.588], [4.187, 7.136, 2.037], [4.001, 1.439, 7.825], [13.414, 5.607, 11.5], [4.108, 4.251, 0.145]], "Se": [[11.415, 6.169, 12.712], [4.955, 8.405, 8.362], [0.091, 2.316, 2.072], [1.769, 7.427, 10.438], [4.139, 12.202, 8.913], [2.146, 10.957, 9.058], [6.108, 3.468, 3.224], [12.635, 13.177, 5.358], [12.711, 10.758, 13.107], [14.371, 6.048, 7.766], [8.627, 0.307, 6.805], [0.811, 14.16, 9.327], [14.343, 1.702, 9.027], [6.826, 3.541, 10.329], [5.832, 5.796, 0.841], [11.725, 7.772, 8.999], [3.636, 11.872, 2.429], [7.626, 9.655, 0.337], [2.981, 2.462, 9.777], [3.423, 5.623, 3.738], [6.697, 1.207, 9.966], [8.908, 6.61, 2.14], [8.776, 0.501, 9.149], [12.517, 0.95, 5.819], [1.569, 4.698, 7.025], [14.483, 12.929, 3.958], [10.792, 7.274, 3.358], [5.877, 6.97, 10.01], [10.331, 12.508, 0.83], [3.235, 14.023, 5.277], [7.968, 7.965, 10.39], [5.13, 11.426, 13.732], [2.009, 1.081, 6.472], [10.007, 4.957, 11.215], [7.325, 10.119, 11.121], [5.698, 8.441, 3.41], [2.472, 9.418, 14.32], [0.738, 8.001, 0.387], [1.049, 5.834, 3.335], [9.036, 5.667, 7.34], [4.392, 7.081, 6.495], [11.324, 1.316, 2.916], [9.03, 7.769, 0.115], [10.484, 7.448, 6.969], [8.169, 2.464, 5.999], [10.608, 3.84, 7.34], [12.283, 9.986, 6.088], [11.152, 9.941, 9.539], [8.014, 0.705, 1.526], [12.54, 11.234, 8.057], [2.829, 10.639, 4.251], [0.728, 8.22, 7.564], [10.454, 1.204, 12.002], [6.31, 6.985, 5.116], [4.689, 3.672, 7.108], [12.574, 6.352, 2.113], [14.223, 7.894, 11.438], [10.832, 10.742, 2.408], [3.126, 0.825, 0.487], [6.273, 12.753, 4.853], [8.018, 10.246, 7.083], [14.083, 9.364, 1.88], [9.43, 0.006, 3.334], [3.985, 13.571, 10.839], [11.416, 1.432, 14.125], [5.433, 2.581, 13.578], [8.017, 2.977, 1.759], [14.363, 4.592, 13.466], [3.362, 5.64, 12.889], [13.726, 11.305, 0.525], [14.135, 13.394, 11.182], [12.295, 0.986, 8.15], [6.015, 11.875, 2.705], [6.181, 1.728, 4.728], [1.598, 10.575, 12.447], [13.219, 14.487, 14.367], [2.016, 13.756, 13.768], [14.469, 9.159, 5.588], [5.775, 10.95, 6.214], [11.804, 4.156, 1.709], [8.974, 10.309, 3.693], [0.344, 3.718, 3.951], [12.101, 4.186, 5.559], [11.244, 3.027, 10.747], [1.786, 3.983, 12.359], [7.304, 3.666, 12.633], [5.841, 13.042, 12.172], [1.935, 0.855, 2.481], [9.379, 11.506, 5.788], [10.339, 11.29, 13.449]]}}, "run_times": ["melt and quench on a learned NEP in LAMMPS, and an anneal on PET-MAD-S 1.6, 6 runs (100 atoms): 1,064 to 1,419 s each on 4 vCPUs (AMD EPYC, Intel Xeon).", "r²SCAN+rVV10 relaxation in VASP, 6 runs (100 atoms): 663 to 2,083 s each on 16 vCPUs (AMD EPYC, Intel Xeon).", "r²SCAN response to a field in VASP, 4 runs (100 atoms): 1,435 to 2,652 s each on 16 vCPUs (AMD EPYC).", "r²SCAN+rVV10 force constants in VASP, 4 runs (100 atoms): 408 to 876 s each on 16 vCPUs (AMD EPYC, Intel Xeon).", "r²SCAN+rVV10 elastic constants in VASP, 6 runs (100 atoms): 804 to 1,569 s each on 16 vCPUs (AMD EPYC, Intel Xeon).", "HSE06 levels in VASP, 4 runs (100 atoms): 183 to 246 s each on 16 vCPUs (AMD EPYC, Intel Xeon).", "r²SCAN optical spectrum in VASP, 4 runs (100 atoms): 616 to 872 s each on 16 vCPUs (AMD EPYC)."]}